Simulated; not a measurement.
{"series": "Selective deposition: a layer of EtOH [ethanol] on each surface", "what_changes": "the surface", "about": "These values are gathered from the members' own records, and the series may have further members that aren't given here. A pair of members is compared in the methods that have both. The methods disagree on it if two put it in opposite orders, each by more than any stated margin, and it's otherwise too close to tell if one is within that margin. Signs are counted likewise. A percentage is null where the mean size is within the margin. Agreement between methods doesn't show that they're right.", "quantities": [{"quantity": "the energy of adding the first molecule, in eV", "methods_and_checks": [{"for": ["Cu₂O(100) with 5.6 bridging OH per nm² (a model of copper's native oxide)", "Si(100)-(2×1), with one H on each dimer atom", "amorphous Al₂O₃ with 7.2 OH per nm²", "amorphous HfO₂ with 6.7 OH per nm²", "amorphous MoO₃ with 4.1 OH per nm² (a model of molybdenum's native oxide)", "amorphous SiO₂ with 4.1 OH per nm²", "amorphous Si₃N₄ with 4.3 NH₂ and 4.3 NH per nm²", "amorphous Ta₂O₅ with 4.7 OH per nm²", "amorphous TiO₂ with 4.1 OH per nm²", "amorphous WO₃ with 4.1 OH per nm² (a model of tungsten's native oxide)", "hydroxylated monoclinic ZrO₂(-111), with 4.5 bridging OH per nm²", "methylated amorphous SiO₂ (a model of SiOCH), with 2.8 Si–CH₃ and 1.4 OH per nm²", "wurtzite CoO(0001) with 5.7 bridging OH per nm² (a model of cobalt's native oxide)"], "about": "Plane-wave PAW DFT on slabs in the DFT code, with no zero-point terms. Learned potentials proposed the packings, r²SCAN+rVV10 relaxed them, and any other method is a single point on those. Each energy is that of its own equation, and the full layer is by our own criterion. A lower packing may exist. This method's transition states missed our check against measurements: r²SCAN+rVV10 put 18 of 19, mostly of small molecules on silicon and metals, lower against the gas than experiments do, and was off by 0.38 eV on average (76% of their mean size, or 3.7 decades in a rate at 250 °C), and rev-vdW-DF2 by 0.30 eV (59%). A second check judged r²SCAN+rVV10's mean errors by pass marks that we fixed beforehand. Its measurements are mostly of small molecules, and its desorptions mostly of weakly bound ones, near 200 K. The 55 free-energy barriers to desorption from metals were 22% off, mostly too high, which passes, but is no better than guessing one value for all (rev-vdW-DF2 was 30% off, mostly too low, and misses). Without Au and Ag r²SCAN+rVV10's error is 32%, which would miss. The 31 on bare oxides and graphite were 18% off, which passes (rev-vdW-DF2 was 29% off, and misses). The 20 prefactors of desorption were 1.5 decades off, mostly too high, which only just passes, but is no better than guessing one value for all. The 16 free-energy barriers to a first reaction on metals were 26% off, mostly too low, which misses (rev-vdW-DF2 was 26% off, mostly too low, and misses). The 14 free-energy barriers to a layer's decomposition on metals were 51% off, mostly too high, which misses, and is no better than guessing one value for all (rev-vdW-DF2 was 50% off, and misses). The worst was four times too high, in a perfect layer that left its fragments no free site, and 3 more layers gave no value. The 10 chances that a precursor reacts at a collision were 4.2 decades off, too high in 8, which misses, and is no better than guessing one value for all (rev-vdW-DF2 was 4.0 decades off, too high in 8, and misses). About half of those references are our estimates from the dose that saturates a face, whereas the calculation is for its best site. The 12 chances that H₂ or CH₄ reacts at a collision with a metal were 1.6 decades off, too high in 12, which passes (rev-vdW-DF2 was 1.0 decades off, too high in 10, and passes). The 43 full layers' densities were 27% off, which misses. On metals the outcome was right for 42 of 43 molecules that react on heating, and 18 of 27 that leave whole, which misses. Another 5 of its slowest cases hadn't ended. No rate was checked for a precursor of Mo, Ru or Hf, on a native oxide, or for any precursor on a layer. These are calculated steps on ideal slabs, and no forecast of whether or where a film grows, even where the methods agree. A rule that we built on such steps called 22 of 50 published cases of selective deposition rightly (44%), where always saying “no selectivity” gets 25."}, {"for": ["a disordered RuO₂ layer on Ru(0001), with 3.8 OH per nm² (a model of ruthenium's native oxide)", "bare C54-TiSi₂(001)", "bare Cu(111)", "bare Mo(110)", "bare Pt(111)", "bare Ru(0001)", "bare TiN(100)", "bare W(110)", "bare cubic TaN(100), distorted"], "about": "Plane-wave PAW DFT on slabs in the DFT code, with no zero-point terms. Learned potentials proposed the packings, r²SCAN+rVV10 relaxed them, and any other method is a single point on those. Each energy is that of its own equation, and the full layer is by our own criterion. A lower packing may exist. This method's transition states missed our check against measurements: r²SCAN+rVV10 put 18 of 19, mostly of small molecules on silicon and metals, lower against the gas than experiments do, and was off by 0.38 eV on average (76% of their mean size, or 3.7 decades in a rate at 250 °C), and rev-vdW-DF2 by 0.30 eV (59%). A second check judged r²SCAN+rVV10's mean errors by pass marks that we fixed beforehand. Its measurements are mostly of small molecules, and its desorptions mostly of weakly bound ones, near 200 K. The 55 free-energy barriers to desorption from metals were 22% off, mostly too high, which passes, but is no better than guessing one value for all (rev-vdW-DF2 was 30% off, mostly too low, and misses). Without Au and Ag r²SCAN+rVV10's error is 32%, which would miss. The 31 on bare oxides and graphite were 18% off, which passes (rev-vdW-DF2 was 29% off, and misses). The 20 prefactors of desorption were 1.5 decades off, mostly too high, which only just passes, but is no better than guessing one value for all. The 16 free-energy barriers to a first reaction on metals were 26% off, mostly too low, which misses (rev-vdW-DF2 was 26% off, mostly too low, and misses). The 14 free-energy barriers to a layer's decomposition on metals were 51% off, mostly too high, which misses, and is no better than guessing one value for all (rev-vdW-DF2 was 50% off, and misses). The worst was four times too high, in a perfect layer that left its fragments no free site, and 3 more layers gave no value. The 10 chances that a precursor reacts at a collision were 4.2 decades off, too high in 8, which misses, and is no better than guessing one value for all (rev-vdW-DF2 was 4.0 decades off, too high in 8, and misses). About half of those references are our estimates from the dose that saturates a face, whereas the calculation is for its best site. The 12 chances that H₂ or CH₄ reacts at a collision with a metal were 1.6 decades off, too high in 12, which passes (rev-vdW-DF2 was 1.0 decades off, too high in 10, and passes). The 43 full layers' densities were 27% off, which misses. On metals the outcome was right for 42 of 43 molecules that react on heating, and 18 of 27 that leave whole, which misses. Another 5 of its slowest cases hadn't ended. No rate was checked for a precursor of Mo, Ru or Hf, on a native oxide, or for any precursor on a layer. The agreement is also counted without RPBE, for lack of a dispersion term. These are calculated steps on ideal slabs, and no forecast of whether or where a film grows, even where the methods agree. A rule that we built on such steps called 22 of 50 published cases of selective deposition rightly (44%), where always saying “no selectivity” gets 25."}, {"for": ["bare Co(0001)"], "about": "Plane-wave PAW DFT on slabs in the DFT code, with no zero-point terms. Learned potentials proposed the packings, r²SCAN+rVV10 relaxed them, and any other method is a single point on those. Each energy is that of its own equation, and the full layer is by our own criterion. A lower packing may exist. This method's transition states missed our check against measurements: r²SCAN+rVV10 put 18 of 19, mostly of small molecules on silicon and metals, lower against the gas than experiments do, and was off by 0.38 eV on average (76% of their mean size, or 3.7 decades in a rate at 250 °C), and rev-vdW-DF2 by 0.30 eV (59%). A second check judged r²SCAN+rVV10's mean errors by pass marks that we fixed beforehand. Its measurements are mostly of small molecules, and its desorptions mostly of weakly bound ones, near 200 K. The 55 free-energy barriers to desorption from metals were 22% off, mostly too high, which passes, but is no better than guessing one value for all (rev-vdW-DF2 was 30% off, mostly too low, and misses). Without Au and Ag r²SCAN+rVV10's error is 32%, which would miss. The 31 on bare oxides and graphite were 18% off, which passes (rev-vdW-DF2 was 29% off, and misses). The 20 prefactors of desorption were 1.5 decades off, mostly too high, which only just passes, but is no better than guessing one value for all. The 16 free-energy barriers to a first reaction on metals were 26% off, mostly too low, which misses (rev-vdW-DF2 was 26% off, mostly too low, and misses). The 14 free-energy barriers to a layer's decomposition on metals were 51% off, mostly too high, which misses, and is no better than guessing one value for all (rev-vdW-DF2 was 50% off, and misses). The worst was four times too high, in a perfect layer that left its fragments no free site, and 3 more layers gave no value. The 10 chances that a precursor reacts at a collision were 4.2 decades off, too high in 8, which misses, and is no better than guessing one value for all (rev-vdW-DF2 was 4.0 decades off, too high in 8, and misses). About half of those references are our estimates from the dose that saturates a face, whereas the calculation is for its best site. The 12 chances that H₂ or CH₄ reacts at a collision with a metal were 1.6 decades off, too high in 12, which passes (rev-vdW-DF2 was 1.0 decades off, too high in 10, and passes). The 43 full layers' densities were 27% off, which misses. On metals the outcome was right for 42 of 43 molecules that react on heating, and 18 of 27 that leave whole, which misses. Another 5 of its slowest cases hadn't ended. No rate was checked for a precursor of Mo, Ru or Hf, on a native oxide, or for any precursor on a layer. These are calculated steps on ideal slabs, and no forecast of whether or where a film grows, even where the methods agree. A rule that we built on such steps called 22 of 50 published cases of selective deposition rightly (44%), where always saying “no selectivity” gets 25."}], "members": [{"member": "Cu₂O(100) with 5.6 bridging OH per nm² (a model of copper's native oxide)", "note": "EtOH + OH* → C₂H₅O* + H₂O, up to 5.6 per nm².", "r²SCAN+rVV10": -0.18, "rev-vdW-DF2": -0.14, "optB88-vdW": -0.21, "HSE06-D3(BJ)": -0.2}, {"member": "Si(100)-(2×1), with one H on each dimer atom", "note": "EtOH → C₂H₅O* + H*, up to 3.4 per nm². Each opens a bond of the face's. Its own record lists a doubt. Our H-terminated Si(100) is taken to keep all its H, but a dimer's loss of H₂ costs only 2.2 eV on average in r²SCAN+rVV10. So a hot face has some bare dimers, whose reactions are left out, and can outweigh those that are given.", "r²SCAN+rVV10": -0.96, "rev-vdW-DF2": -0.9, "optB88-vdW": -1.09, "HSE06-D3(BJ)": -0.86, "ωB97M-V": -1.07}, {"member": "a disordered RuO₂ layer on Ru(0001), with 3.8 OH per nm² (a model of ruthenium's native oxide)", "note": "EtOH + OH* → C₂H₅O* + H₂O, up to 3.8 per nm². Its own record lists a doubt.", "r²SCAN+rVV10": -0.41, "rev-vdW-DF2": -0.36, "optB88-vdW": -0.44, "RPBE": 0.12}, {"member": "amorphous Al₂O₃ with 7.2 OH per nm²", "note": "EtOH + OH* → C₂H₅O* + H₂O, up to 5.4 per nm².", "r²SCAN+rVV10": -0.21, "rev-vdW-DF2": -0.21, "optB88-vdW": -0.29, "HSE06-D3(BJ)": -0.25, "ωB97M-V": -0.25}, {"member": "amorphous HfO₂ with 6.7 OH per nm²", "note": "EtOH + OH* → C₂H₅O* + H₂O, up to 5.9 per nm².", "r²SCAN+rVV10": -0.17, "rev-vdW-DF2": -0.15, "optB88-vdW": -0.19, "HSE06-D3(BJ)": -0.18, "ωB97M-V": -0.15}, {"member": "amorphous MoO₃ with 4.1 OH per nm² (a model of molybdenum's native oxide)", "note": "EtOH + OH* → C₂H₅O* + H₂O, up to 3.4 per nm². Its own record lists a doubt.", "r²SCAN+rVV10": -0.36, "rev-vdW-DF2": -0.35, "optB88-vdW": -0.41, "HSE06-D3(BJ)": -0.39, "ωB97M-V": -0.34}, {"member": "amorphous SiO₂ with 4.1 OH per nm²", "note": "EtOH + OH* → C₂H₅O* + H₂O, up to 3.4 per nm². Its own record lists a doubt.", "r²SCAN+rVV10": -0.2, "rev-vdW-DF2": -0.21, "optB88-vdW": -0.29, "HSE06-D3(BJ)": -0.23, "ωB97M-V": -0.24}, {"member": "amorphous Si₃N₄ with 4.3 NH₂ and 4.3 NH per nm²", "note": "EtOH → C₂H₅O* + H*, up to 1.7 per nm². Each opens a bond of the face's. Its own record lists a doubt.", "r²SCAN+rVV10": -1.98, "rev-vdW-DF2": -1.71, "optB88-vdW": -1.88, "HSE06-D3(BJ)": -1.9, "ωB97M-V": -1.98}, {"member": "amorphous Ta₂O₅ with 4.7 OH per nm²", "note": "EtOH + OH* → C₂H₅O* + H₂O, up to 4.7 per nm².", "r²SCAN+rVV10": -0.31, "rev-vdW-DF2": -0.31, "optB88-vdW": -0.37, "HSE06-D3(BJ)": -0.35, "ωB97M-V": -0.33}, {"member": "amorphous TiO₂ with 4.1 OH per nm²", "note": "EtOH + OH* → C₂H₅O* + H₂O, up to 4.1 per nm². Its own record lists a doubt.", "r²SCAN+rVV10": -0.41, "rev-vdW-DF2": -0.41, "optB88-vdW": -0.5, "HSE06-D3(BJ)": -0.46, "ωB97M-V": -0.4}, {"member": "amorphous WO₃ with 4.1 OH per nm² (a model of tungsten's native oxide)", "note": "EtOH + OH* → C₂H₅O* + H₂O, up to 3.4 per nm². Its own record lists a doubt.", "r²SCAN+rVV10": -0.39, "rev-vdW-DF2": -0.37, "optB88-vdW": -0.46, "HSE06-D3(BJ)": -0.38, "ωB97M-V": -0.39}, {"member": "bare C54-TiSi₂(001)", "note": "EtOH → C₂H₅O* + H*, up to 5.1 per nm².", "r²SCAN+rVV10": -2.1, "rev-vdW-DF2": -2.06, "optB88-vdW": -2.13, "RPBE": -1.34}, {"member": "bare Cu(111)", "note": "EtOH → C₂H₅O* + ½ H₂ (scission of its O–H bond), up to 4.7 per nm².", "r²SCAN+rVV10": -0.61, "rev-vdW-DF2": -0.32, "optB88-vdW": -0.41, "RPBE": 0.53}, {"member": "bare Mo(110)", "note": "EtOH → C₂H₅O* + ½ H₂ (scission of its O–H bond), up to 5.9 per nm².", "r²SCAN+rVV10": -2.02, "rev-vdW-DF2": -1.87, "optB88-vdW": -1.95, "RPBE": -0.97}, {"member": "bare Pt(111)", "note": "EtOH → C₂H₅O* + ½ H₂ (scission of one of its C–H bonds), up to 4.2 per nm².", "r²SCAN+rVV10": -0.68, "rev-vdW-DF2": -0.52, "optB88-vdW": -0.56, "RPBE": 0.3}, {"member": "bare Ru(0001)", "note": "EtOH → C₂H₅O* + ½ H₂ (scission of its O–H bond), up to 5.7 per nm².", "r²SCAN+rVV10": -1.15, "rev-vdW-DF2": -1.01, "optB88-vdW": -1.08, "RPBE": -0.15}, {"member": "bare TiN(100)", "note": "EtOH → C₂H₅O* + ½ H₂ (scission of its O–H bond at the face's N), up to 6.7 per nm².", "r²SCAN+rVV10": -1.43, "rev-vdW-DF2": -1.22, "optB88-vdW": -1.38, "RPBE": -0.57}, {"member": "bare W(110)", "note": "EtOH → C₂H₅O* + ½ H₂ (scission of its O–H bond), up to 6.7 per nm².", "r²SCAN+rVV10": -1.84, "rev-vdW-DF2": -1.68, "optB88-vdW": -1.75, "RPBE": -0.79}, {"member": "bare cubic TaN(100), distorted", "note": "EtOH → C₂H₅O* + ½ H₂ (scission of its O–H bond on the face's metal atoms), up to 7.8 per nm². Its own record lists a doubt. Our TaN(100) has only three planes, which may be too few. ", "r²SCAN+rVV10": -2.03, "rev-vdW-DF2": -1.78, "optB88-vdW": -1.92, "RPBE": -1.01}, {"member": "hydroxylated monoclinic ZrO₂(-111), with 4.5 bridging OH per nm²", "note": "EtOH + OH* → C₂H₅O* + H₂O, up to 4.5 per nm².", "r²SCAN+rVV10": -0.2, "rev-vdW-DF2": -0.17, "optB88-vdW": -0.24, "HSE06-D3(BJ)": -0.24, "ωB97M-V": -0.22}, {"member": "wurtzite CoO(0001) with 5.7 bridging OH per nm² (a model of cobalt's native oxide)", "note": "EtOH + OH* → C₂H₅O* + H₂O, up to 5.7 per nm². On the cobalt oxide, rev-vdW-DF2 and optB88-vdW nearly close the slab's gap (to 0.1 and 0.2 eV, against 0.9 in r²SCAN+rVV10 and 2.6 in HSE06-D3(BJ)), so their values there deserve less trust. For two layers' loss by heat they put the products 0.4 to 1.1 eV (18 to 36%) below r²SCAN+rVV10's, where HSE06-D3(BJ) put them 0.3 eV above.", "r²SCAN+rVV10": -0.13, "rev-vdW-DF2": -0.11, "optB88-vdW": -0.17, "HSE06-D3(BJ)": -0.12}]}, {"quantity": "the mean energy of adding a molecule, up to the full layer, in eV", "methods_and_checks": [{"for": ["Cu₂O(100) with 5.6 bridging OH per nm² (a model of copper's native oxide)", "Si(100)-(2×1), with one H on each dimer atom", "amorphous Al₂O₃ with 7.2 OH per nm²", "amorphous HfO₂ with 6.7 OH per nm²", "amorphous MoO₃ with 4.1 OH per nm² (a model of molybdenum's native oxide)", "amorphous SiO₂ with 4.1 OH per nm²", "amorphous Si₃N₄ with 4.3 NH₂ and 4.3 NH per nm²", "amorphous Ta₂O₅ with 4.7 OH per nm²", "amorphous TiO₂ with 4.1 OH per nm²", "amorphous WO₃ with 4.1 OH per nm² (a model of tungsten's native oxide)", "hydroxylated monoclinic ZrO₂(-111), with 4.5 bridging OH per nm²", "methylated amorphous SiO₂ (a model of SiOCH), with 2.8 Si–CH₃ and 1.4 OH per nm²", "wurtzite CoO(0001) with 5.7 bridging OH per nm² (a model of cobalt's native oxide)"], "about": "Plane-wave PAW DFT on slabs in the DFT code, with no zero-point terms. Learned potentials proposed the packings, r²SCAN+rVV10 relaxed them, and any other method is a single point on those. Each energy is that of its own equation, and the full layer is by our own criterion. A lower packing may exist. This method's transition states missed our check against measurements: r²SCAN+rVV10 put 18 of 19, mostly of small molecules on silicon and metals, lower against the gas than experiments do, and was off by 0.38 eV on average (76% of their mean size, or 3.7 decades in a rate at 250 °C), and rev-vdW-DF2 by 0.30 eV (59%). A second check judged r²SCAN+rVV10's mean errors by pass marks that we fixed beforehand. Its measurements are mostly of small molecules, and its desorptions mostly of weakly bound ones, near 200 K. The 55 free-energy barriers to desorption from metals were 22% off, mostly too high, which passes, but is no better than guessing one value for all (rev-vdW-DF2 was 30% off, mostly too low, and misses). Without Au and Ag r²SCAN+rVV10's error is 32%, which would miss. The 31 on bare oxides and graphite were 18% off, which passes (rev-vdW-DF2 was 29% off, and misses). The 20 prefactors of desorption were 1.5 decades off, mostly too high, which only just passes, but is no better than guessing one value for all. The 16 free-energy barriers to a first reaction on metals were 26% off, mostly too low, which misses (rev-vdW-DF2 was 26% off, mostly too low, and misses). The 14 free-energy barriers to a layer's decomposition on metals were 51% off, mostly too high, which misses, and is no better than guessing one value for all (rev-vdW-DF2 was 50% off, and misses). The worst was four times too high, in a perfect layer that left its fragments no free site, and 3 more layers gave no value. The 10 chances that a precursor reacts at a collision were 4.2 decades off, too high in 8, which misses, and is no better than guessing one value for all (rev-vdW-DF2 was 4.0 decades off, too high in 8, and misses). About half of those references are our estimates from the dose that saturates a face, whereas the calculation is for its best site. The 12 chances that H₂ or CH₄ reacts at a collision with a metal were 1.6 decades off, too high in 12, which passes (rev-vdW-DF2 was 1.0 decades off, too high in 10, and passes). The 43 full layers' densities were 27% off, which misses. On metals the outcome was right for 42 of 43 molecules that react on heating, and 18 of 27 that leave whole, which misses. Another 5 of its slowest cases hadn't ended. No rate was checked for a precursor of Mo, Ru or Hf, on a native oxide, or for any precursor on a layer. These are calculated steps on ideal slabs, and no forecast of whether or where a film grows, even where the methods agree. A rule that we built on such steps called 22 of 50 published cases of selective deposition rightly (44%), where always saying “no selectivity” gets 25."}, {"for": ["a disordered RuO₂ layer on Ru(0001), with 3.8 OH per nm² (a model of ruthenium's native oxide)", "bare C54-TiSi₂(001)", "bare Cu(111)", "bare Mo(110)", "bare Pt(111)", "bare Ru(0001)", "bare TiN(100)", "bare W(110)", "bare cubic TaN(100), distorted"], "about": "Plane-wave PAW DFT on slabs in the DFT code, with no zero-point terms. Learned potentials proposed the packings, r²SCAN+rVV10 relaxed them, and any other method is a single point on those. Each energy is that of its own equation, and the full layer is by our own criterion. A lower packing may exist. This method's transition states missed our check against measurements: r²SCAN+rVV10 put 18 of 19, mostly of small molecules on silicon and metals, lower against the gas than experiments do, and was off by 0.38 eV on average (76% of their mean size, or 3.7 decades in a rate at 250 °C), and rev-vdW-DF2 by 0.30 eV (59%). A second check judged r²SCAN+rVV10's mean errors by pass marks that we fixed beforehand. Its measurements are mostly of small molecules, and its desorptions mostly of weakly bound ones, near 200 K. The 55 free-energy barriers to desorption from metals were 22% off, mostly too high, which passes, but is no better than guessing one value for all (rev-vdW-DF2 was 30% off, mostly too low, and misses). Without Au and Ag r²SCAN+rVV10's error is 32%, which would miss. The 31 on bare oxides and graphite were 18% off, which passes (rev-vdW-DF2 was 29% off, and misses). The 20 prefactors of desorption were 1.5 decades off, mostly too high, which only just passes, but is no better than guessing one value for all. The 16 free-energy barriers to a first reaction on metals were 26% off, mostly too low, which misses (rev-vdW-DF2 was 26% off, mostly too low, and misses). The 14 free-energy barriers to a layer's decomposition on metals were 51% off, mostly too high, which misses, and is no better than guessing one value for all (rev-vdW-DF2 was 50% off, and misses). The worst was four times too high, in a perfect layer that left its fragments no free site, and 3 more layers gave no value. The 10 chances that a precursor reacts at a collision were 4.2 decades off, too high in 8, which misses, and is no better than guessing one value for all (rev-vdW-DF2 was 4.0 decades off, too high in 8, and misses). About half of those references are our estimates from the dose that saturates a face, whereas the calculation is for its best site. The 12 chances that H₂ or CH₄ reacts at a collision with a metal were 1.6 decades off, too high in 12, which passes (rev-vdW-DF2 was 1.0 decades off, too high in 10, and passes). The 43 full layers' densities were 27% off, which misses. On metals the outcome was right for 42 of 43 molecules that react on heating, and 18 of 27 that leave whole, which misses. Another 5 of its slowest cases hadn't ended. No rate was checked for a precursor of Mo, Ru or Hf, on a native oxide, or for any precursor on a layer. The agreement is also counted without RPBE, for lack of a dispersion term. These are calculated steps on ideal slabs, and no forecast of whether or where a film grows, even where the methods agree. A rule that we built on such steps called 22 of 50 published cases of selective deposition rightly (44%), where always saying “no selectivity” gets 25."}, {"for": ["bare Co(0001)"], "about": "Plane-wave PAW DFT on slabs in the DFT code, with no zero-point terms. Learned potentials proposed the packings, r²SCAN+rVV10 relaxed them, and any other method is a single point on those. Each energy is that of its own equation, and the full layer is by our own criterion. A lower packing may exist. This method's transition states missed our check against measurements: r²SCAN+rVV10 put 18 of 19, mostly of small molecules on silicon and metals, lower against the gas than experiments do, and was off by 0.38 eV on average (76% of their mean size, or 3.7 decades in a rate at 250 °C), and rev-vdW-DF2 by 0.30 eV (59%). A second check judged r²SCAN+rVV10's mean errors by pass marks that we fixed beforehand. Its measurements are mostly of small molecules, and its desorptions mostly of weakly bound ones, near 200 K. The 55 free-energy barriers to desorption from metals were 22% off, mostly too high, which passes, but is no better than guessing one value for all (rev-vdW-DF2 was 30% off, mostly too low, and misses). Without Au and Ag r²SCAN+rVV10's error is 32%, which would miss. The 31 on bare oxides and graphite were 18% off, which passes (rev-vdW-DF2 was 29% off, and misses). The 20 prefactors of desorption were 1.5 decades off, mostly too high, which only just passes, but is no better than guessing one value for all. The 16 free-energy barriers to a first reaction on metals were 26% off, mostly too low, which misses (rev-vdW-DF2 was 26% off, mostly too low, and misses). The 14 free-energy barriers to a layer's decomposition on metals were 51% off, mostly too high, which misses, and is no better than guessing one value for all (rev-vdW-DF2 was 50% off, and misses). The worst was four times too high, in a perfect layer that left its fragments no free site, and 3 more layers gave no value. The 10 chances that a precursor reacts at a collision were 4.2 decades off, too high in 8, which misses, and is no better than guessing one value for all (rev-vdW-DF2 was 4.0 decades off, too high in 8, and misses). About half of those references are our estimates from the dose that saturates a face, whereas the calculation is for its best site. The 12 chances that H₂ or CH₄ reacts at a collision with a metal were 1.6 decades off, too high in 12, which passes (rev-vdW-DF2 was 1.0 decades off, too high in 10, and passes). The 43 full layers' densities were 27% off, which misses. On metals the outcome was right for 42 of 43 molecules that react on heating, and 18 of 27 that leave whole, which misses. Another 5 of its slowest cases hadn't ended. No rate was checked for a precursor of Mo, Ru or Hf, on a native oxide, or for any precursor on a layer. These are calculated steps on ideal slabs, and no forecast of whether or where a film grows, even where the methods agree. A rule that we built on such steps called 22 of 50 published cases of selective deposition rightly (44%), where always saying “no selectivity” gets 25."}], "members": [{"member": "Cu₂O(100) with 5.6 bridging OH per nm² (a model of copper's native oxide)", "note": "EtOH + OH* → C₂H₅O* + H₂O, up to 5.6 per nm².", "r²SCAN+rVV10": -0.2, "rev-vdW-DF2": -0.16, "optB88-vdW": -0.24, "HSE06-D3(BJ)": -0.2}, {"member": "Si(100)-(2×1), with one H on each dimer atom", "note": "EtOH → C₂H₅O* + H*, up to 3.4 per nm². Each opens a bond of the face's. Its own record lists a doubt. Our H-terminated Si(100) is taken to keep all its H, but a dimer's loss of H₂ costs only 2.2 eV on average in r²SCAN+rVV10. So a hot face has some bare dimers, whose reactions are left out, and can outweigh those that are given.", "r²SCAN+rVV10": -0.79, "rev-vdW-DF2": -0.72, "optB88-vdW": -0.9, "HSE06-D3(BJ)": -0.73, "ωB97M-V": -0.92}, {"member": "a disordered RuO₂ layer on Ru(0001), with 3.8 OH per nm² (a model of ruthenium's native oxide)", "note": "EtOH + OH* → C₂H₅O* + H₂O, up to 3.8 per nm². Its own record lists a doubt.", "r²SCAN+rVV10": -0.35, "rev-vdW-DF2": -0.31, "optB88-vdW": -0.38, "RPBE": 0.21}, {"member": "amorphous Al₂O₃ with 7.2 OH per nm²", "note": "EtOH + OH* → C₂H₅O* + H₂O, up to 5.4 per nm².", "r²SCAN+rVV10": -0.06, "rev-vdW-DF2": -0.05, "optB88-vdW": -0.14, "HSE06-D3(BJ)": -0.1, "ωB97M-V": -0.12}, {"member": "amorphous HfO₂ with 6.7 OH per nm²", "note": "EtOH + OH* → C₂H₅O* + H₂O, up to 5.9 per nm².", "r²SCAN+rVV10": -0.12, "rev-vdW-DF2": -0.1, "optB88-vdW": -0.18, "HSE06-D3(BJ)": -0.15, "ωB97M-V": -0.16}, {"member": "amorphous MoO₃ with 4.1 OH per nm² (a model of molybdenum's native oxide)", "note": "EtOH + OH* → C₂H₅O* + H₂O, up to 3.4 per nm². Its own record lists a doubt.", "r²SCAN+rVV10": -0.1, "rev-vdW-DF2": -0.13, "optB88-vdW": -0.21, "HSE06-D3(BJ)": -0.08, "ωB97M-V": -0.09}, {"member": "amorphous SiO₂ with 4.1 OH per nm²", "note": "EtOH + OH* → C₂H₅O* + H₂O, up to 3.4 per nm². Its own record lists a doubt.", "r²SCAN+rVV10": -0.1, "rev-vdW-DF2": -0.1, "optB88-vdW": -0.2, "HSE06-D3(BJ)": -0.12, "ωB97M-V": -0.16}, {"member": "amorphous Si₃N₄ with 4.3 NH₂ and 4.3 NH per nm²", "note": "EtOH → C₂H₅O* + H*, up to 1.7 per nm². Each opens a bond of the face's. Its own record lists a doubt.", "r²SCAN+rVV10": -1.77, "rev-vdW-DF2": -1.56, "optB88-vdW": -1.73, "HSE06-D3(BJ)": -1.69, "ωB97M-V": -1.77}, {"member": "amorphous Ta₂O₅ with 4.7 OH per nm²", "note": "EtOH + OH* → C₂H₅O* + H₂O, up to 4.7 per nm².", "r²SCAN+rVV10": -0.23, "rev-vdW-DF2": -0.23, "optB88-vdW": -0.31, "HSE06-D3(BJ)": -0.27, "ωB97M-V": -0.25}, {"member": "amorphous TiO₂ with 4.1 OH per nm²", "note": "EtOH + OH* → C₂H₅O* + H₂O, up to 4.1 per nm². Its own record lists a doubt.", "r²SCAN+rVV10": -0.14, "rev-vdW-DF2": -0.14, "optB88-vdW": -0.23, "HSE06-D3(BJ)": -0.17, "ωB97M-V": -0.15}, {"member": "amorphous WO₃ with 4.1 OH per nm² (a model of tungsten's native oxide)", "note": "EtOH + OH* → C₂H₅O* + H₂O, up to 3.4 per nm². Its own record lists a doubt.", "r²SCAN+rVV10": -0.23, "rev-vdW-DF2": -0.21, "optB88-vdW": -0.3, "HSE06-D3(BJ)": -0.24, "ωB97M-V": -0.25}, {"member": "bare C54-TiSi₂(001)", "note": "EtOH → C₂H₅O* + H*, up to 5.1 per nm².", "r²SCAN+rVV10": -1.83, "rev-vdW-DF2": -1.74, "optB88-vdW": -1.89, "RPBE": -0.81}, {"member": "bare Cu(111)", "note": "EtOH → C₂H₅O* + ½ H₂ (scission of its O–H bond), up to 4.7 per nm².", "r²SCAN+rVV10": -0.51, "rev-vdW-DF2": -0.23, "optB88-vdW": -0.35, "RPBE": 0.72}, {"member": "bare Mo(110)", "note": "EtOH → C₂H₅O* + ½ H₂ (scission of its O–H bond), up to 5.9 per nm².", "r²SCAN+rVV10": -1.72, "rev-vdW-DF2": -1.57, "optB88-vdW": -1.69, "RPBE": -0.5}, {"member": "bare Pt(111)", "note": "EtOH → C₂H₅O* + ½ H₂ (scission of one of its C–H bonds), up to 4.2 per nm².", "r²SCAN+rVV10": -0.67, "rev-vdW-DF2": -0.51, "optB88-vdW": -0.57, "RPBE": 0.45}, {"member": "bare Ru(0001)", "note": "EtOH → C₂H₅O* + ½ H₂ (scission of its O–H bond), up to 5.7 per nm².", "r²SCAN+rVV10": -0.89, "rev-vdW-DF2": -0.74, "optB88-vdW": -0.84, "RPBE": 0.29}, {"member": "bare TiN(100)", "note": "EtOH → C₂H₅O* + ½ H₂ (scission of its O–H bond at the face's N), up to 6.7 per nm².", "r²SCAN+rVV10": -1.52, "rev-vdW-DF2": -1.31, "optB88-vdW": -1.52, "RPBE": -0.45}, {"member": "bare W(110)", "note": "EtOH → C₂H₅O* + ½ H₂ (scission of its O–H bond), up to 6.7 per nm².", "r²SCAN+rVV10": -1.45, "rev-vdW-DF2": -1.32, "optB88-vdW": -1.43}, {"member": "bare cubic TaN(100), distorted", "note": "EtOH → C₂H₅O* + ½ H₂ (scission of its O–H bond on the face's metal atoms), up to 7.8 per nm². Its own record lists a doubt. Our TaN(100) has only three planes, which may be too few. ", "r²SCAN+rVV10": -1.93, "rev-vdW-DF2": -1.72, "optB88-vdW": -1.89, "RPBE": -0.67}, {"member": "hydroxylated monoclinic ZrO₂(-111), with 4.5 bridging OH per nm²", "note": "EtOH + OH* → C₂H₅O* + H₂O, up to 4.5 per nm².", "r²SCAN+rVV10": -0.18, "rev-vdW-DF2": -0.17, "optB88-vdW": -0.25, "HSE06-D3(BJ)": -0.25, "ωB97M-V": -0.22}, {"member": "wurtzite CoO(0001) with 5.7 bridging OH per nm² (a model of cobalt's native oxide)", "note": "EtOH + OH* → C₂H₅O* + H₂O, up to 5.7 per nm². On the cobalt oxide, rev-vdW-DF2 and optB88-vdW nearly close the slab's gap (to 0.1 and 0.2 eV, against 0.9 in r²SCAN+rVV10 and 2.6 in HSE06-D3(BJ)), so their values there deserve less trust. For two layers' loss by heat they put the products 0.4 to 1.1 eV (18 to 36%) below r²SCAN+rVV10's, where HSE06-D3(BJ) put them 0.3 eV above.", "r²SCAN+rVV10": -0.09, "rev-vdW-DF2": -0.11, "optB88-vdW": -0.17, "HSE06-D3(BJ)": -0.06}]}]}